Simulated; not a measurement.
{"formula": "RuBi4Br2", "space_group": "C2/m", "property": "refractive index and optical absorption", "method": {"name": "r²SCAN+rVV10 by independent particles, moved to HSE06's gap, without excitons, local fields, phonons or spin–orbit coupling", "program": "dft", "known_error": "In our tests on 54 crystals with direct gaps over 1.2 eV, it missed the refractive index measured below the gap by 3% on average, while Abbe numbers were about a quarter too high, and absorption near the edge was often only half the measured."}, "notes": ["Local fields would lower the index and the absorption most for light polarised perpendicular to its layers. In our tests on four layered semiconductors, that index less the one within the layers was 0.2 to 0.6 too high, so a large birefringence may be half the real one, and a small one many times too small or of the wrong sign. If p, d or f levels of Bi form a band edge, spin–orbit coupling mixes them, which can brighten a weak or forbidden transition, though not one that parity forbids, and can shrink the spread between polarisations.", "The onsets share the error of HSE06's gap. In our tests on 13 compounds of Ru, Rh or Os without moments, to which it gave under 2.3 eV, HSE06's gap was always wider than the measured one, by 0.35 eV on average.", "Coordinates of k are in the reciprocal axes of the conventional cell.", "The remaining notes are on the crystal's structure and ground state.", "The ground state's two gaps alone don't show whether spin–orbit coupling has inverted the bands.", "Without spin–orbit coupling, the gap in r²SCAN+rVV10 of a compound of Pb, Bi or Po can be far wider than the real one, as it is in PbTe and Bi₂Te₃."], "caution": "Some of these results are doubtful; see the notes after them.", "values": {"refractive_index_at_long_wavelengths": 3.37, "electronic_permittivity": 11.4, "refractive_index_at_589_nm": 4.08, "refractive_index_at_589_nm_by_polarisation": {"at 23° from c": 3.9, "at 63° from a": 4.18, "along b": 4.21}, "birefringence_at_long_wavelengths": 0.263, "birefringence_at_589_nm": 0.307, "abbe_number": null, "onset_of_direct_absorption_at_1_per_μm_eV": 1.39, "onset_above_band_gap_eV": 0.39, "onset_of_direct_absorption_at_10_per_μm_eV": 1.78, "direct_absorption_at_589_nm_per_μm": 21, "efficiency_of_an_ideal_solar_cell_0.5_μm_thick_by_direct_absorption_percent": 22.4}, "structure": {"cell": {"a": 15.911, "b": 6.766, "c": 10.589, "beta": 129.49}, "sites": [["Ru", "4g", 0, 0.2092, 0], ["Bi", "4i", 0.0874, 0, 0.2843], ["Bi", "4i", 0.1723, 0, 0.0632], ["Bi", "4i", 0.3366, 0, 0.7788], ["Bi", "4i", 0.444, 0, 0.1377], ["Br", "4i", 0.1035, 0, 0.7274], ["Br", "4i", 0.3252, 0, 0.4288]], "relaxed_in": "r²SCAN+rVV10", "starting_structure": "a calculated one from the Materials Project"}, "ground_state": {"method": "r²SCAN+rVV10", "program": "dft", "energy_above_hull_meV_per_atom": 0, "magnetic_order": "none"}, "notes_on_the_results": {"notes": ["Every transition is moved up by 0.43 eV, which makes the least direct gap 1.01 eV, as in HSE06. That is also its band gap, to within 0.02 eV.", "The transition across r²SCAN+rVV10's least direct gap, at the zone-boundary point k = (1, 0, −0.5), is forbidden or nearly so: its Kane energy 2|p|²/m is under 0.01 eV. The first transition at that point whose mean Kane energy is 1 eV or more lies 1.75 eV higher.", "Direct absorption that is under 1 per μm, but can still matter in a thick piece, begins at the least direct gap of 1.01 eV.", "Some polarisation reaches 1 per μm at 1.35 eV, and at 1.73 eV all of them do, a spread of 0.38 eV. The first polarisation lies at 3° from a and the last along b, 90° apart.", "Up to 8 eV, the mean ε₂, smoothed, has a peak of 16 at 4.0 eV.", "Light of 589 nm lies above the direct gap, so the index there is the real part of a complex one, which we haven't tested and which can change fast with the wavelength. The mean index doesn't rise from 656 nm to 486, where it is 4.05 and 3.74, so it has no Abbe number.", "Sunlight (AM1.5G) offers 48.5 mA/cm² above the band gap of 0.99 eV, of which a film 500 nm thick on a mirror, with no reflection at its front, absorbs 34.9. With only the radiative loss of a perfect absorber with that gap, a film's efficiency would be 22.4%.", "Spin–orbit coupling, which is left out, narrows the least direct gap by 0.07 eV, and may move the onsets by as much."]}, "run_times": {"this_property": ["HSE06 single point with band energies (14 atoms, 36 k-points, bands at 3 k-points): 41 s on 32 vCPUs (AMD EPYC).", "HSE06 single point (14 atoms, 36 k-points): 2.1 min on 32 vCPUs (AMD EPYC).", "r²SCAN+rVV10 single point with independent-particle optics, 2 runs (14 atoms, 96 k-points): 28 s (1 k-point for the optics, 33 empty bands) and 5.5 min (87 empty bands) on 16 vCPUs (AMD EPYC).", "Together these used 3.1 vCPU-hours."]}}